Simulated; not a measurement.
{"formula": "La2NiPt4As3", "space_group": "P-4m2", "property": "plasma frequency and Fermi velocity", "method": {"name": "r²SCAN", "program": "The DFT code and BoltzTraP2 26.3.1", "known_error": "In our tests on 28 metals, its plasma frequencies missed the measured ones by 13% in the median and were mostly too high, most of all in the magnets Fe and FeSn, at 1.7 and 2.6 times the measured."}, "notes": ["BoltzTraP2 interpolated the bands from 156 irreducible k-points. The sums over the Fermi surface are at 300 K, without spin–orbit coupling. The plasma frequency is Drude's, unscreened. All electrons are taken to have one mean free path λ, which isn't calculated. Correlations that make electrons heavier are left out.", "These are the figures of the magnetic order that is given, and can change much with that order.", "The remaining notes are on the crystal's structure and ground state.", "r²SCAN can give a metal moments that are too large, or that the real one lacks, and can choose the wrong order."], "structure": {"cell": {"a": 4.4, "c": 9.885}, "sites": [["La", "2g", 0, 0.5, 0.2478], ["Ni", "1a", 0, 0, 0], ["Pt", "1c", 0.5, 0.5, 0.5], ["Pt", "1d", 0, 0, 0.5], ["Pt", "2g", 0, 0.5, 0.8836], ["As", "1b", 0.5, 0.5, 0], ["As", "2g", 0, 0.5, 0.6337]], "relaxed_in": "r²SCAN", "starting_structure": "a calculated one from the Alexandria database"}, "values": {"plasma_frequency_eV": 2.58, "rms_fermi_velocity_1e5_m_per_s": 2.8, "resistivity_times_mean_free_path_1e-16_ohm_m2": 22.6, "lowest_plasma_frequency_eV": 1.23, "highest_plasma_frequency_eV": 3.04, "resistivity_times_mean_free_path_along_best_axis_1e-16_ohm_m2": 16.4, "resistivity_times_mean_free_path_along_worst_axis_1e-16_ohm_m2": 92.5}, "ground_state": {"method": "r²SCAN", "program": "dft", "energy_above_hull_meV_per_atom": 105, "magnetic_order": "antiferromagnetic"}, "notes_on_the_results": {"notes": ["The plasma frequency is 3.04 eV in the ab plane and 1.23 along c, with a root mean square of 2.58. On their own k-mesh, these sums have 0.62 states per eV and atom at the Fermi level.", "The resistivity times λ is 16.4 × 10⁻¹⁶ Ω m² in the ab plane and 92.5 along c, with a harmonic mean of 22.6."]}, "run_times": {"this_property": ["r²SCAN single point with band energies, 5 runs (20 atoms, 256 k-points, spin-polarised): from 1.9 min (bands at 77 k-points) to 11 min (bands at 320 k-points) on 16 vCPUs (Intel Xeon), summing to 27 min.", "BoltzTraP2, band interpolation and Boltzmann transport, 3 runs (20 atoms, 22 bands): from 4 s (40 irreducible k-points) to 5 s (156 irreducible k-points) on 4 vCPUs (Intel Xeon), summing to 13 s.", "Together these used 7.2 vCPU-hours."]}}